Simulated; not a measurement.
{"formula": "Rb3Ba2NpTe6", "space_group": "C2/m", "property": "electric field gradients and quadrupole couplings", "method": {"name": "r²SCAN+rVV10", "program": "dft", "known_error": "In our tests on 74 crystals, none a known magnet or with a U, 83 quadrupole couplings lay typically 10% from the measured ones, but small ones can be far off, and in four salts with nearly degenerate d orbitals Fe's Mössbauer splittings were mostly 1.6 to 3 times too large."}, "notes": ["The gradients are for atoms at rest. Vzz is the tensor's principal value of largest size. A coupling is the size of eQVzz/h, for the isotope's tabulated quadrupole moment Q (Stone, IAEA, INDC(NDS)-0833, 2021). A site's number counts its element's sites in the structure's order.", "Spin–orbit coupling is left out, which can move the gradients at and beside Np and Te. In our tests it moved some heavy elements' by next to nothing, and Bi's in Bi₂Se₃ by over half.", "The gradients are those of the magnetic state, whose order, uneven filling of the orbitals or slight distortion can give a site a gradient or an asymmetry that the structure's symmetry forbids. Where it makes a site's atoms differ, the largest is given. An NQR line leaves out the hyperfine field of that order, which would split it.", "The remaining notes are on the crystal's structure and ground state.", "A partly filled 5f shell has several states in r²SCAN, and a calculation can end in one that is up to 0.1 eV per atom above the lowest, with another gap and another ranking of the magnetic orders.", "The ground state's moments on neptunium are the spins alone, without the orbital moments that spin–orbit coupling brings. The real moments on neptunium, and their order, may be quite different, or they may vanish.", "r²SCAN+rVV10 can choose the wrong magnetic order, or give one to a crystal that really has none."], "caution": "Some of these results are doubtful; see the notes after them.", "structure": {"cell": {"a": 8.364, "b": 14.437, "c": 8.896, "beta": 108.31}, "sites": [["Rb", "2a", 0, 0, 0], ["Rb", "4g", 0, 0.323, 0], ["Ba", "4h", 0, 0.1652, 0.5], ["Np", "2d", 0, 0.5, 0.5], ["Te", "4i", 0.281, 0, 0.7165], ["Te", "8j", 0.2185, 0.3516, 0.7132]], "relaxed_in": "r²SCAN+rVV10", "starting_structure": "a calculated one from the Alexandria database"}, "values": {"sites": {"Rb1": {"Vzz_1e21_V_per_m2": -4.03, "asymmetry": 0.85, "Vzz_axis": "at 37° to its shortest bond (to Te)", "isotope": "87Rb", "quadrupole_coupling_size_MHz": 13.0, "highest_NQR_line_MHz": 7.25}, "Rb2": {"Vzz_1e21_V_per_m2": -2.62, "asymmetry": 0.07, "Vzz_axis": "at 23° to its shortest bond (to Te)", "isotope": "87Rb", "quadrupole_coupling_size_MHz": 8.45, "highest_NQR_line_MHz": 4.23}, "Ba": {"Vzz_1e21_V_per_m2": 2.51, "asymmetry": 0.3, "isotope": "137Ba", "quadrupole_coupling_size_MHz": 14.3, "highest_NQR_line_MHz": 7.28}, "Np": {"Vzz_1e21_V_per_m2": null}, "Te1": {"Vzz_1e21_V_per_m2": 13.5, "asymmetry": 0.39}, "Te2": {"Vzz_1e21_V_per_m2": 13.6, "asymmetry": 0.23}}}, "ground_state": {"method": "r²SCAN+rVV10", "program": "dft", "energy_above_hull_meV_per_atom": 77, "magnetic_order": "antiferromagnetic"}, "notes_on_the_results": {"notes": ["In 10²¹ V/m², Vzz comes out as −3.44 (asymmetry 0.28) at Np. That isn't given as a value, since the f shell may be partly filled, and this calculation can't be relied on for which of its orbitals are filled.", "Where the asymmetry is near 1, Vzz's sign and axis say little.", "The remaining notes are on the crystal's structure and ground state.", "The ground state's band edges weren't searched for again with spin–orbit coupling, so its gap with that may be too wide.", "In r²SCAN+rVV10, a gap as narrow as this crystal's is often half the real one, or less."]}, "run_times": {"this_property": ["r²SCAN+rVV10 single point with electric field gradients (24 atoms, 48 k-points, spin-polarised): 3.7 min on 16 vCPUs (Intel Xeon)."]}}